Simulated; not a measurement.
{"formula": "Zr2Au2In", "space_group": "P4/mbm", "property": "phonon-limited electrical resistivity", "method": {"name": "An attempt at harmonic phonons and their coupling to the electrons by linear response in PBEsol, with spin–orbit coupling", "program": "dft", "known_error": "In our tests on 16 heavy metals it gave 0.6 to 1.3 times the measured resistivities, and typically 0.85 times."}, "notes": ["The second relaxation has no spin–orbit coupling.", "It's in PBEsol since we don't run r²SCAN's linear response with spin–orbit coupling.", "The remaining notes are on the crystal's structure and ground state.", "A real form can lie above another if it is made at high pressure or temperature. DFT can also misrank two forms, as r²SCAN puts rutile above anatase, and hcp Co above bcc."], "values": {"resistivity_300K_microohm_cm": null}, "structure": {"cell": {"a": 7.482, "c": 3.681}, "sites": [["Zr", "4g", 0.1715, 0.6715, 0], ["Au", "4h", 0.3704, 0.8704, 0.5], ["In", "2b", 0, 0, 0.5]], "relaxed_in": "r²SCAN", "starting_structure": "a calculated one from the Materials Project"}, "ground_state": {"method": "r²SCAN", "program": "dft", "energy_above_hull_meV_per_atom": 45, "magnetic_order": "none"}, "notes_on_the_results": {"notes": ["No value is given. In PBEsol it has an imaginary harmonic phonon, of 8.2i meV at q = (0, 0, 0.5) in the reciprocal axes of the cell that is given. The crystal may distort, or be held by its atoms' own motion, or the functional may be wrong. In that phonon, Au has 56% of the atoms' mean square displacement and Zr 44%. That displacement is 56% along c and 44% in the plane of a and b. Of the mean square motion between Au and its nearest neighbours (Zr, In and Au), nearly all is across the bonds. For the linear response, the crystal was first relaxed again in PBEsol, where its volume is 2.4% smaller.", "The remaining notes are on the crystal's structure and ground state.", "The crystal lies 45 meV per atom above another structure of this formula, one from the Materials Project in space group P4_2/mnm."]}, "run_times": {"this_property": ["PBEsol single point, 2 runs (10 atoms): 7 s (54 k-points) and 15 s (448 k-points) on 4 vCPUs (AMD EPYC).", "PBEsol relaxation (10 atoms, 180 k-points, 6 steps): 15 s on 4 vCPUs (AMD EPYC).", "PBEsol+SOC DFPT electron–phonon coupling with its ground state, Boltzmann resistivity and Eliashberg equations, stopped early after an imaginary phonon (10 atoms, 216 k-points, 8-point q-mesh): 9.9 min on 60 vCPUs (Intel Xeon).", "Together these used 9.9 vCPU-hours."]}}